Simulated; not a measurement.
{"film": "amorphous SiO₂ of ordinary density, built by bond switching", "guest": "Na", "charge": "+1", "method": "Plane-wave PAW DFT in our DFT code, at Γ, in fixed periodic cells with one added atom of the guest. Many starts were proposed by a learned potential, and r²SCAN found every structure here, with a cutoff of 330 eV, coarse grids and a held total spin. Energies are single points at those structures, with a free spin and the program's search for lower electronic states, in r²SCAN, r²SCAN+rVV10 and PBEsol at 570 eV, and in HSE06 and DD-PBE0 at 510 eV. (The cutoffs are smooth, and the program's warnings quote their upper ends, 10% higher.) Another method may prefer another site, spin or path than r²SCAN's. DD-PBE0 is PBE0 with 1/ε∞ of exact exchange, here 0.47. A full shell with a wide gap was tested for a magnetic state only in r²SCAN. There is no spin–orbit coupling, and no thermal or zero-point term. A cell's highest filled and lowest empty Kohn–Sham levels are given where they lie at the guest, shifted for its images, which can put them outside the gap.", "cells": "The film is modelled by 5 periodic cells, with no surface, which were chosen from 12 for a low energy and a wide gap. Each was built from chosen groups, with no dangling bond, by Wooten, Winer and Weaire's bond switching on our own rough springs, at a chosen 2.2 g/cm³, so its chemistry is assumed, and a deposited film has more defects. The learned potential PET-MAD-S 1.6 then relaxed each, with or without a brief anneal, and kept whichever of 50 or more local disturbances lowered it, and r²SCAN+rVV10 relaxed it to zero stress. This record uses 2 of them.", "check_against_measurements": "This film and charge haven't been checked. In the method's main check, which it missed, singly charged ions' barriers in SiO₂ and As₂Se₃ were about a quarter too low. Six looser comparisons were from 56% too low to 31% too high, and four disputed or doubtful measurements were missed by factors of 2 to 9.", "known_errors": "Cells' barriers scatter by a median 21% of their mean. A missed chain leaves a barrier too high, and a missed site too low. Searched twice as hard from another seed, 11 barriers under 2.8 eV moved by a mean of 7% (37% at worst). Higher ones are usually too high: 11 moved by a mean of 12% (39% at worst), mostly downwards. The RPA, at r²SCAN's structures, differed from 113 full shells' barriers by a mean of 4%, and VASP's r²SCAN from 14 barriers by 1%. In cells four times as large, 9 barriers at charge +1 moved by a mean of 1.4%, and 3 other saddles weren't found again. Real films have rarer and deeper traps, and other defects, than a few small cells do.", "film_alone": {"atoms_in_a_cell": {"Si": 36, "O": 72}, "density_g_per_cm3": 2.27, "r²SCAN_permittivity_at_Γ_as_a_median_of_three_cells": {"static": 3.81, "optical": 2.13}, "gap_at_Γ_eV": {"r²SCAN": 6.45, "r²SCAN+rVV10": 6.32, "PBEsol": 5.72, "HSE06": 7.55, "DD-PBE0": 10.63}}, "definitions": "A cell's barrier is the highest top on the lowest chain of hops found that takes the guest from its lowest site to a site at least 10 Å away, and counts from the lowest site. The search, in r²SCAN, pulled the guest from the low sites in many directions, ran elastic bands between some of them, converged the saddles that mattered, and relaxed to both sides of each. The other methods were run only at the first site and r²SCAN's one or two highest tops, so they can miss their own highest. It's that atom's own barrier, with no field and no other defect. The charge is the whole cell's, and the barrier has no correction for its images. The film's strain energy is that of its atoms as they stand, with the guest taken away, over the untouched film. Its lasting change compares the last site with the first, each emptied and relaxed. Two of the film's atoms count as bonded up to 0.33 Å over their covalent radii's sum, unless both are Si, Ge, B or P and they share two or more N, O or C neighbours. A bond is listed as broken or made only if their distance also changes by over 0.5 Å, and a metal's contacts with metals, Si or Ge aren't listed.", "this_charge's_mean_energy_over_the_stablest_at_mid-gap_eV": {"r²SCAN": 0.0, "HSE06": 0.0}, "mean_barrier_eV": {"r²SCAN": 0.44, "r²SCAN+rVV10": 0.44, "PBEsol": 0.41, "HSE06": 0.42, "DD-PBE0": 0.45}, "methods_spread_percent_of_r²SCAN's": 9, "methods_agree_on_the_cells'_order": true, "rates": {"about": "log₁₀ of the rate a second of such a move, from each method's mean barrier, with an assumed prefactor of 10¹³ a second, no field, and the film and the charge unchanged. An error of 0.2 eV is 1.5 powers of ten at 400 °C.", "100 °C": {"r²SCAN": 7.1, "r²SCAN+rVV10": 7.1, "PBEsol": 7.5, "HSE06": 7.3, "DD-PBE0": 6.9, "r²SCAN's_slowest_and_fastest_cells": [6.7, 7.5]}, "400 °C": {"r²SCAN": 9.7, "r²SCAN+rVV10": 9.7, "PBEsol": 9.9, "HSE06": 9.9, "DD-PBE0": 9.6, "r²SCAN's_slowest_and_fastest_cells": [9.5, 10.0]}}, "by_cell": {"cell 1": {"search": "108 pulls and 5 bands met 24 sites and 6 converged saddles, in 2,599 force calls, until nothing was left to try.", "barrier_eV": {"r²SCAN": 0.4, "r²SCAN+rVV10": 0.42, "PBEsol": 0.37, "HSE06": 0.36, "DD-PBE0": 0.42, "RPA on r²SCAN's orbitals, at Γ only, with a screening cutoff of 400 eV": 0.41}, "r²SCAN": {"lowest_site": {"film's_bonds_changed": "none", "neighbours_Å": "O 2.37, O 2.41, O 2.50, O 2.62, O 2.76", "guest's_Bader_charge_e": 0.92, "cell's_moment_μB": 0, "film's_strain_energy_eV": 0.35, "atoms_within_3.6_Å_of_the_guest_xyz": "O 0.51 2.17 0.82; O 1.40 -1.15 -1.60; O -1.70 0.29 -1.82; O -0.79 -2.45 0.48; O 2.74 -0.14 0.37; Si -0.80 2.62 1.67; O -2.14 2.24 0.85; Si 2.92 -0.80 -1.10; Si -2.18 -1.21 -2.27; O -0.38 2.51 -2.25; Si 0.69 -2.39 -2.44; O -0.85 -2.00 -2.73; O -2.84 -1.88 -0.98; Si 0.43 -3.54 0.24; Si -1.60 1.61 -2.78"}, "highest_top": {"distance_from_the_lowest_site_Å": 3.4, "film's_bonds_changed_since_then": "none", "neighbours_Å": "O 2.48, O 2.54, O 2.92", "guest's_Bader_charge_e": 0.95, "cell's_moment_μB": 0, "film's_strain_energy_eV": 0.32, "atoms_within_3.6_Å_of_the_guest_xyz": "O 0.48 -1.17 -2.13; O -1.98 -0.89 -1.31; O -1.00 -1.97 1.90; Si -1.09 -1.40 -2.57; O 0.58 3.09 0.14; O 0.56 2.22 2.49; O -0.87 -3.35 -0.23; O -0.84 0.28 3.37; Si -1.77 -0.93 2.89"}, "hops": [{"top_eV": 0.4, "neighbours_at_the_top_Å": "O 2.48, O 2.54, O 2.92", "next_site_eV": 0.26, "neighbours_there_Å": "O 2.43, O 2.44, O 2.77, O 2.79", "guest_moves_Å": 5.6, "film's_largest_move_Å": 0.3, "lesser_sites_passed": 2}, {"top_eV": 0.37, "neighbours_at_the_top_Å": "O 2.32, O 2.36", "next_site_eV": 0.24, "neighbours_there_Å": "O 2.41, O 2.50, O 2.54, O 2.55", "guest_moves_Å": 2.8, "film's_largest_move_Å": 0.3}, {"top_eV": 0.35, "neighbours_at_the_top_Å": "O 2.36, O 2.53, O 2.84", "next_site_eV": 0.2, "neighbours_there_Å": "O 2.46, O 2.47, O 2.56", "guest_moves_Å": 4.4, "film's_largest_move_Å": 0.2, "lesser_sites_passed": 1}, {"top_eV": 0.35, "top_is": "a site with next to no barrier beside it", "neighbours_at_the_top_Å": "O 2.46, O 2.58, O 2.70, O 2.89", "next_site_eV": 0.35, "neighbours_there_Å": "O 2.46, O 2.58, O 2.70, O 2.89", "guest_moves_Å": 2.0, "film's_largest_move_Å": 0.1}], "film's_bonds_changed_at_the_end": "none", "lasting_change_in_the_film_eV": 0.0}}, "cell 2": {"search": "240 pulls and 5 bands met 26 sites and 15 converged saddles, in 4,661 force calls, of which the last 3,639 gained little or nothing.", "barrier_eV": {"r²SCAN": 0.47, "r²SCAN+rVV10": 0.46, "PBEsol": 0.45, "HSE06": 0.47, "DD-PBE0": 0.48}, "r²SCAN": {"lowest_site": {"film's_bonds_changed": "none", "neighbours_Å": "O 2.43, O 2.54, O 2.60, O 2.62, O 2.66", "guest's_Bader_charge_e": 0.93, "cell's_moment_μB": 0, "film's_strain_energy_eV": 0.33, "atoms_within_3.6_Å_of_the_guest_xyz": "O 0.84 1.28 -1.89; O -2.28 0.27 -1.10; O 1.95 -1.70 -0.14; O -0.81 2.31 0.93; O 0.65 -1.12 -2.32; O -2.75 -1.27 0.93; Si 0.45 0.27 -3.12; Si 1.95 -1.90 -1.77; Si -3.30 0.06 0.16; Si -2.03 2.05 2.00; O -1.42 1.01 3.07"}, "highest_top": {"distance_from_the_lowest_site_Å": 10.0, "film's_bonds_changed_since_then": "none", "neighbours_Å": "O 2.49, O 2.54, O 2.65, O 2.83, O 2.88", "guest's_Bader_charge_e": 0.93, "cell's_moment_μB": 0, "film's_strain_energy_eV": 0.39, "atoms_within_3.6_Å_of_the_guest_xyz": "O 0.53 -1.97 -1.43; O -2.24 -1.16 -0.30; O 2.28 1.11 0.77; O 2.42 -0.24 -1.46; O -2.46 1.49 -0.13; Si -3.00 0.06 0.49; Si 1.47 -1.09 -2.43; O -0.53 0.95 2.91; O 0.49 0.00 -3.09; Si 3.20 0.09 -0.11; O -2.77 0.07 2.08"}, "hops": [{"top_eV": 0.1, "neighbours_at_the_top_Å": "O 2.40, O 2.42, O 2.48, O 2.66", "next_site_eV": 0.01, "neighbours_there_Å": "O 2.46, O 2.47, O 2.47, O 2.58, O 2.72", "guest_moves_Å": 2.8, "film's_largest_move_Å": 0.2}, {"top_eV": 0.4, "neighbours_at_the_top_Å": "O 2.34, O 2.44", "next_site_eV": 0.3, "neighbours_there_Å": "O 2.32, O 2.42, O 2.71, O 2.74", "guest_moves_Å": 3.7, "film's_largest_move_Å": 0.1}, {"top_eV": 0.37, "neighbours_at_the_top_Å": "O 2.37, O 2.40, O 2.84", "next_site_eV": 0.13, "neighbours_there_Å": "O 2.43, O 2.44, O 2.44, O 2.64", "guest_moves_Å": 3.1, "film's_largest_move_Å": 0.1}, {"top_eV": 0.25, "neighbours_at_the_top_Å": "O 2.43, O 2.70, O 2.87", "next_site_eV": 0.18, "neighbours_there_Å": "O 2.39, O 2.39, O 2.46, O 2.71", "guest_moves_Å": 1.9, "film's_largest_move_Å": 0.1}, {"top_eV": 0.39, "neighbours_at_the_top_Å": "O 2.24, O 2.58, O 2.72", "next_site_eV": 0.16, "neighbours_there_Å": "O 2.36, O 2.50, O 2.51, O 2.68", "guest_moves_Å": 4.1, "film's_largest_move_Å": 0.2}, {"top_eV": 0.47, "neighbours_at_the_top_Å": "O 2.49, O 2.54, O 2.65, O 2.83, O 2.88", "next_site_eV": 0.32, "neighbours_there_Å": "O 2.34, O 2.41, O 2.50, O 2.53", "guest_moves_Å": 4.7, "film's_largest_move_Å": 0.2}], "film's_bonds_changed_at_the_end": "none", "lasting_change_in_the_film_eV": 0.0}}}, "run_times": ["further relaxations at one charge, in r²SCAN at the searches' cutoff, in our DFT code, 2 runs (109 atoms): 670 to 917 s each on 8 vCPUs (AMD EPYC, Intel Xeon).", "a stretch of the search for hops, in r²SCAN at the searches' cutoff, in our DFT code, 3 runs (109 atoms): 2,902 to 7,294 s each on 8 vCPUs (AMD EPYC, Intel Xeon).", "single points in r²SCAN, with the search for lower states, in our DFT code, 6 runs (108 to 109 atoms): 93 to 248 s each on 8 vCPUs (AMD EPYC).", "single points in r²SCAN, then r²SCAN+rVV10, then PBEsol, with the search for lower states, in our DFT code, 6 runs (109 atoms): 44 to 77 s each on 8 vCPUs (AMD EPYC).", "single points in HSE06, then DD-PBE0, with the search for lower states, in our DFT code, 6 runs (109 atoms): 12 to 17 s each on one H200.", "relaxations of the film with the guest taken out, in r²SCAN at the searches' cutoff, in our DFT code, 2 runs (108 atoms): 68 to 74 s each on 4 vCPUs (AMD EPYC).", "single point with r²SCAN, then the RPA, in our DFT code, 3 runs (109 atoms): 40 to 44 s each on one H200."]}